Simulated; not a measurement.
{"formula": "Hf2V3Ir", "space_group": "R-3m", "property": "electric field gradients and quadrupole couplings", "method": {"name": "r²SCAN", "program": "dft", "known_error": "These runs use's own PAW data, which differ from the ground state's."}, "notes": ["The gradients are for atoms at rest. Vzz is the tensor's principal value of largest size. A coupling is the size of eQVzz/h, for the isotope's tabulated quadrupole moment Q (Stone, IAEA, INDC(NDS)-0833, 2021).", "Spin–orbit coupling is left out, which can move the gradients at and beside Hf and Ir. In our tests it moved some heavy elements' by next to nothing, and Bi's in Bi₂Se₃ by over half."], "caution": "Some of these results are doubtful; see the notes after them.", "structure": {"cell": {"a": 5.135, "c": 12.724}, "sites": [["Hf", "6c", 0, 0, 0.375], ["V", "9d", 0.5, 0, 0.5], ["Ir", "3a", 0, 0, 0]], "relaxed_in": "r²SCAN", "starting_structure": "a calculated one from the Alexandria database"}, "values": {"sites": {"Hf": {"Vzz_1e21_V_per_m2": -8.28, "asymmetry": 0.0, "isotope": "177Hf", "quadrupole_coupling_size_MHz": 674, "highest_NQR_line_MHz": 145}, "V": {"Vzz_1e21_V_per_m2": -1.72, "asymmetry": 0.81, "isotope": "51V", "quadrupole_coupling_size_MHz": 2.16, "highest_NQR_line_MHz": 0.43}, "Ir": {"Vzz_1e21_V_per_m2": -4.64, "asymmetry": 0.0, "Vzz_axis": "along c", "isotope": "191Ir", "quadrupole_coupling_size_MHz": 91.5, "highest_NQR_line_MHz": 45.7}}}, "ground_state": {"method": "r²SCAN", "program": "dft", "energy_above_hull_meV_per_atom": 0, "magnetic_order": "none"}, "notes_on_the_results": {"notes": ["By Löwdin's projections in the DFT code, Ir's d orbitals hold 7.84 electrons, and dxy + dx²−y² − (dxz + dyz)/2 − dz² is 0.00, with z along the axis of Vzz. These counts move charge from anions to cations, so they compare only between sites with like neighbours, and to about 0.03 electron. A positive imbalance makes Vzz more positive, but uneven p orbitals, which aren't counted, often outweigh it.", "The gradient at Ir is less sure than the known error says.", "At Hf and V, a coarser mesh of k-points may change the gradient by up to a quarter, or by 0.04 × 10²¹ V/m² where it is small.", "Where the asymmetry is near 1, Vzz's sign and axis say little."]}, "run_times": {"this_property": ["r²SCAN single point with electric field gradients (6 atoms, 16×16×16 k-mesh): 2.0 min on 4 vCPUs (Intel Xeon).", "r²SCAN single point with electric field gradients on a coarser k-mesh as a check (6 atoms, 2,000 k-points): 1.8 min on 4 vCPUs (Intel Xeon).", "r²SCAN single point (6 atoms, 1,024 k-points): 19 s on 4 vCPUs (AMD EPYC).", "Together these used 17 vCPU-minutes."]}}